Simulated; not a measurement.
{"formula": "Pr3TaO7", "space_group": "Cmcm", "property": "dielectric response", "method": {"name": "r²SCAN perturbation theory, at 0 K", "program": "our DFT code", "known_error": "In our tests against measurements, in r²SCAN, electronic permittivities under 5, in transition metals' compounds, were typically 10% off (4 crystals); in oxides with 4f in the core, three electronic ones were within 7%."}, "notes": ["The indices and the reflectance, at normal incidence, hold well below the gap and above the vibrations, and the polarisability is by Clausius and Mossotti's relation. A single permittivity is a mean over directions, and the single index and the reflectance follow from the mean electronic permittivity. The principal indices are listed lowest first, and the birefringence is their spread.", "Tensors have x along a and y in the plane of a and b, and a Born tensor is that of the atom at its site's listed position, with a row for each direction of the field. An element's sites are numbered in the structure's order.", "The listed frequencies are harmonic, at Γ and transverse, with each degenerate set given once, and a negative one is imaginary. Stability away from Γ wasn't calculated.", "The values leave out spin–orbit coupling.", "The remaining notes are on the crystal's structure and ground state.", "A real form can lie above another if it is made at high pressure or temperature. DFT can also misrank two forms, as r²SCAN puts rutile above anatase, and hcp Co above bcc.", "Pr is calculated as trivalent, with its 4f electrons held in the core, so their moment and levels are left out. Its PAW file is pslibrary's, regenerated with an added f projector that was set by agreement with VASP.", "Pr's filled 4f level can really lie above the anions' bands, and narrow the gap greatly.", "The gap in r²SCAN is usually too narrow, unless a real 4f level lies inside it.", "The ground state's values with spin–orbit coupling are our DFT code's without it, plus the changes that VASP finds in r²SCAN, since our DFT code can't add it with our PAW files that hold 4f electrons in the core."], "caution": "Some of these results are doubtful; see the notes after them.", "values": {"static_permittivity": null, "electronic_permittivity": 4.47, "ionic_permittivity": null, "refractive_index": 2.11, "principal_refractive_indices": [2.106, 2.113, 2.126], "birefringence": 0.019, "reflectance_below_the_gap": 0.128, "electronic_polarisability_Å3_per_formula_unit": 20.7, "static_permittivity_tensor": null, "electronic_permittivity_tensor": [[4.52, 0, 0], [0, 4.44, 0], [0, 0, 4.46]], "born_charges_e": [{"site": "Pr1", "mean": 4.17, "tensor": [[3.77, 0, 0], [0, 4.05, 0.09], [0, 0.23, 4.69]]}, {"site": "Pr2", "mean": 4.18, "tensor": [[4.6, 0.3, 0], [0.16, 4.01, 0], [0, 0, 3.92]]}, {"site": "Ta", "mean": 6.88, "tensor": [[6.57, 0, 0], [0, 6.97, 0.04], [0, -0.89, 7.1]]}, {"site": "O1", "mean": -2.9, "tensor": [[-1.89, 0, 0], [0, -1.55, 0], [0, 0, -5.25]]}, {"site": "O2", "mean": -2.83, "tensor": [[-2.89, -0.08, 0], [0.11, -2.99, 0], [0, 0, -2.6]]}, {"site": "O3", "mean": -2.71, "tensor": [[-2.97, 1.1, -0.22], [1.09, -2.88, 0.15], [-0.32, 0.18, -2.3]]}], "infrared_active_frequencies_cm-1": [-66, -61, 78, 86, 94, 113, 122, 128, 153, 183, 192, 218, 220, 249, 274, 278, 290, 322, 325, 334, 341, 422, 431, 464, 469, 470, 541, 551, 606], "permittivity_that_each_adds": null, "other_optical_frequencies_cm-1": [74, 91, 96, 115, 122, 127, 132, 153, 172, 177, 191, 223, 242, 248, 292, 325, 334, 336, 349, 382, 383, 390, 395, 427, 455, 457, 474, 491, 530, 569, 615, 639, 728, 857], "highest_polar_longitudinal_frequency_cm-1": 700}, "structure": {"cell": {"a": 11.088, "b": 7.55, "c": 7.718}, "sites": [["Pr", "4a", 0, 0, 0], ["Pr", "8g", 0.2256, 0.2989, 0.25], ["Ta", "4b", 0, 0.5, 0], ["O", "4c", 0, 0.4327, 0.25], ["O", "8g", 0.1308, 0.0241, 0.25], ["O", "16h", 0.1251, 0.3148, 0.535]], "relaxed_in": "r²SCAN", "starting_structure": "a calculated one from the Materials Project"}, "ground_state": {"method": "r²SCAN", "program": "our DFT code", "energy_above_hull_meV_per_atom": 6, "magnetic_order_without_4f_moments": "none"}, "notes_on_the_results": {"notes": ["The static permittivity is too unsure to count as a result. A vibration at Γ is imaginary, at 66i cm⁻¹, so in r²SCAN the crystal would distort, unless zero-point motion or heat holds it. The ions' response holds only at a minimum. Moving the atoms along the vibration at 66i cm⁻¹ would lower the space group to Cmc2_1. From the electrons and the real vibrations alone, the static permittivity would be 26.3 along a, 25.7 along b and 28.4 along c, with a mean of 26.8. That leaves out a polar vibration that came out imaginary or at zero, so a real crystal's value may be far higher for a field along that vibration's dipole.", "The lowest optical vibration's kinetic energy is 87% Pr and 13% O, and the highest one's 100% O.", "By site, the lowest vibration's kinetic energy is 87% Pr1 and 12% O3.", "The structure's symmetry forbids piezoelectricity.", "The remaining notes are on the crystal's structure and ground state.", "The crystal lies 6 meV per atom above another structure of this formula, one built by analogy with a form of Nd₃TaO₇, in space group Pnma."]}, "run_times": {"this_property": ["Our DFT code, r²SCAN DFPT Γ-point phonons, permittivity and Born charges with their ground state (22 atoms, 36 k-points, 192-point k-mesh for the field's response in a reduced basis): 9.1 min on 16 vCPUs (AMD EPYC)."]}}